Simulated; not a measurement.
{"formula": "Ir6Ga5Al", "space_group": "Immm", "property": "optical response and colour of a metal", "method": {"name": "r²SCAN", "program": "dft", "known_error": "In our tests on 21 metals, its reflectance near 633 nm missed the measured one by 4 percentage points in the median, but by 19 to 28 in copper, TiN and AuAl₂, and in an earlier test by 38 in VN."}, "notes": ["The spectrum is that of independent particles, without local fields or spin–orbit coupling. The free electrons' damping isn't calculated, but taken as 0.1 eV. The transitions between bands are smeared by 0.1 eV, and their lifetimes, which would smooth peaks and dips, are left out.", "A reflectance is a flat surface's at normal incidence, and the colour is that of its mirror reflection in daylight. They and ε are means over polarisations. The film is free-standing and has that mean ε, and the sunlight is AM1.5G. The sphere is far smaller than the wavelength, and a value for a range is a mean over photon energy.", "The lowest plasmon is taken as the first energy at which ε₁ rises through zero with an ε₂ under 2, or under 5 if that zero is sharp. The strongest peak of energy loss can lie far higher. Over 8 eV ε₁ often grazes zero, so the plasmon can be many eV wide, and another zero could have counted. Its energy hasn't been tested against measurement."], "structure": {"cell": {"a": 4.268, "b": 6.048, "c": 12.815}, "sites": [["Ir", "4g", 0, 0.2508, 0], ["Ir", "8l", 0, 0.2495, 0.3337], ["Ga", "2b", 0, 0.5, 0.5], ["Ga", "4i", 0, 0, 0.1669], ["Ga", "4j", 0.5, 0, 0.3348], ["Al", "2c", 0.5, 0.5, 0]], "relaxed_in": "r²SCAN", "starting_structure": "a calculated one from the Alexandria database"}, "values": {"unscreened_plasma_energy_of_free_electrons_eV": 4.74, "least_unscreened_plasma_energy_over_polarisations_eV": 4.64, "polarisation_of_plasmon_and_onset": "none, as they are those of the mean ε", "lowest_plasmon_eV": 19.88, "interband_onset_eV": null, "reflectance_percent": {"450 nm": 44, "550 nm": 45, "633 nm": 48, "650 nm": 48}, "permittivity_at_633_nm": {"ε1": 2.8, "ε2": 16}, "interband_ε2": {"0.5 eV": 19, "0.75 eV": 27, "1 eV": 27, "1.25 eV": 23, "1.5 eV": 20, "2 eV": 16, "3 eV": 14, "5 eV": 7.0}, "colour_CIELAB": {"L*": 73, "a*": 2, "b*": 2, "C*": 3}, "sunlight_absorbed_by_an_opaque_piece_percent": 47, "daylight_through_a_10_nm_film_percent": 30, "width_of_hyperbolic_range_eV": 0.0, "absorption_of_a_small_sphere_in_water_um2_per_um3": {"400 to 700 nm": 14, "700 to 1350 nm": 6.3}, "mean_interband_ε2_from_800_to_2500_nm": 24}, "ground_state": {"method": "r²SCAN", "program": "dft", "energy_above_hull_meV_per_atom": 15, "magnetic_order": "none"}, "notes_on_the_results": {"notes": ["The free electrons' plasma energy is 4.74 eV (4.8 along a, 4.7 along b and 4.6 along c). The mean ε₁ first rises through zero at 1.20 eV, but with an ε₂ of 25 that is too damped to count as a plasmon. The lowest zero that is sharp, or has little loss, is the plasmon at 19.88 eV.", "Up to 8 eV, the mean ε₂ of the transitions between bands has local peaks of 29 at 0.9 eV and 15 at 3.8 eV. It is already over 1 at 0.3 eV, the lowest energy that is looked at, so no onset is given. A clear window, in which it stays under 1 just above the plasmon, is looked for only where the plasmon lies under 5 eV.", "The absorption of a small sphere of it in water has no strong, clear peak between 0.5 and 5 eV, but rises to 58 μm² per μm³ by 5 eV. The sphere's plasmon needs ε₁ near −3.5 and a small ε₂.", "From 1.32 eV to 1.44 eV, ε₁ is negative for one polarisation and positive for another. But to count as hyperbolic it has to be larger in size than ε₂ in both, and no such range is 0.05 eV wide. Within that stretch it comes nearest at 1.40 eV, where ε is 0.22 + 23i along a, −0.10 + 23i along b and 0.61 + 23i along c."]}, "run_times": {"this_property": ["r²SCAN single point with independent-particle optics (12 atoms, 360 k-points, 180-point k-mesh for the optics, 169 bands, k·p interpolation between the k-points): 4.9 min on 4 vCPUs (AMD EPYC)."]}}